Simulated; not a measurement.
{"formula": "Ba2Ir4Sn5", "space_group": "Cmcm", "property": "relaxed structure and formation energy", "method": {"name": "r²SCAN", "program": "our DFT code", "known_error": "On alloys and other crystals with few anions or none in our tests, it missed measured formation enthalpies by 0.05 eV per atom and volumes by 1.5% on average. Its competing phases and elements may have used any of our builds. Put on one zero, their energies agreed within 0.13 meV per atom in nine of ten, but about one magnetic run in fifty ended in another state."}, "notes": ["A learned potential took the relaxation's first steps, and DFT finished it. No distortion of lower symmetry was looked for, except any that an order of spins or orbitals brings, so the crystal may be unstable against one.", "The values with spin–orbit coupling rest on a further run, with no atom moved. All the others leave it out. In our tests on six compounds, our DFT code and VASP differed by 0.01 eV per atom on average in the coupling's effect on the formation energy.", "The hull is built from a list of measured and predicted phases of these elements, in the same method. Most of those were relaxed by a learned potential and then loosely by DFT, which in a few left the potential's cell as it was.", "In our tests the cohesive energies of 22 transition metals missed by 0.4 eV per atom on average, and a compound carries its elements' errors in proportion.", "A label such as Ir1 counts that element's sites, in the structure's order.", "The formation energy is relative to bcc Ba, fcc Ir and grey Sn.", "Our list of phases has no other structure of this formula, so none was compared.", "In an intermetallic compound, boride, carbide or silicide of a transition metal, the gap in r²SCAN can be too wide as well as too narrow."], "caution": "Some of these results are doubtful; see the notes after them.", "values": {"formation_energy_eV_per_atom": -0.516, "energy_above_hull_meV_per_atom": 0, "cohesive_energy_eV_per_atom": 4.96, "band_gap_eV": 0.12, "gap_is_direct": false, "least_direct_gap_eV": 0.25, "density_g_per_cm3": 10.14, "volume_Å3_per_atom": 24.37, "magnetic_order": "none", "formation_energy_with_spin_orbit_eV_per_atom": -0.499, "band_gap_with_spin_orbit_eV": 0.12, "least_direct_gap_with_spin_orbit_eV": 0.26, "dimensions_of_bonding": 3, "is_polar": false, "nearest_neighbours_Å": {"Ir–Sn": 2.55, "Ba–Sn": 3.53}, "neighbours": {"Ba": "10 Sn at 3.53 to 3.93 Å, 4 Ir (2 at 3.72 and 2 at 3.92 Å) and 2 Ba at 3.78 Å", "Ir1": "5 Sn at 2.59 to 2.73 Å, 1 Ir at 2.73 Å and 2 Ba at 3.72 Å [2 more Ir at 3.13 Å]", "Ir2": "5 Sn at 2.55 to 2.79 Å, 3 Ir (1 at 2.82 and 2 at 3.13 Å) and 2 Ba at 3.92 Å", "Sn1": "4 Ir (2 at 2.73 and 2 at 2.79 Å), 4 Sn (2 at 3.18 and 2 at 3.30 Å) and 4 Ba at 3.93 Å [2 more Sn at 3.90 Å]", "Sn2": "4 Ir (1 at 2.59, 2 at 2.64 and 1 at 2.72 Å), 2 Sn at 2.94 and 3.18 Å and 4 Ba (2 at 3.53 and 2 at 3.88 Å)", "Sn3": "4 Ir (1 at 2.55, 1 at 2.63 and 2 at 2.71 Å), 1 Sn at 3.30 Å and 4 Ba (2 at 3.62 and 2 at 3.79 Å)"}, "lowest_mixture_of_other_formulas": [{"formula": "BaIrSn2", "space_group": "Cmcm", "share_of_atoms": 0.636, "formation_energy_eV_per_atom": -0.611, "structure_is_by_analogy": true}, {"formula": "BaIr4Sn6", "space_group": "I-42m", "share_of_atoms": 0.25, "formation_energy_eV_per_atom": -0.419, "structure_is_from": "OQMD"}, {"formula": "Ir", "share_of_atoms": 0.114}], "energy_above_that_mixture_meV_per_atom": -22}, "structure": {"cell": {"a": 12.046, "b": 7.206, "c": 12.353}, "sites": [["Ba", "8e", 0.202, 0, 0], ["Ir", "8f", 0, 0.3085, 0.1395], ["Ir", "8g", 0.1171, 0.646, 0.25], ["Sn", "4c", 0, 0.9798, 0.25], ["Sn", "8f", 0, 0.3342, 0.5695], ["Sn", "8g", 0.1939, 0.304, 0.25]], "relaxed_in": "r²SCAN", "before_relaxation": {"source": "a guess, made by putting other elements into another crystal's structure, and relaxing or resizing it with learned potentials", "space_group": "Cmcm", "cell": {"a": 12.024, "b": 7.285, "c": 12.326}, "sites": [["Ba", "8e", 0.2004, 0, 0], ["Ir", "8f", 0, 0.3067, 0.1379], ["Ir", "8g", 0.1189, 0.6627, 0.25], ["Sn", "4c", 0, 0.9879, 0.25], ["Sn", "8f", 0, 0.3375, 0.571], ["Sn", "8g", 0.1916, 0.3198, 0.25]]}}, "notes_on_the_results": {"notes": ["With a gap as narrow as this crystal's, r²SCAN can put the wrong valley lowest, as it does in Ge.", "No moments survive from a start with parallel spins.", "The band gap is indirect, from a point near k = (0.58, 0, 0.42) to the zone-boundary point k = (0.5, 0.5, 0). The least direct gap lies at a point near k = (0.58, 0, 0.41). Here k is in the reciprocal axes of the conventional cell.", "Spin–orbit coupling changes the gap by at most a third, and on average narrows the direct gaps by under a third of the least one, so the bands are taken not to be inverted by it. Its band edges weren't searched for again with spin–orbit coupling, so its gap with that may be too wide."]}, "run_times": {"relaxation_and_ground_state": ["The learned potential PET-MAD, first guess at the structure, which DFT may not use (22 atoms): 13 s on 4 vCPUs (AMD EPYC).", "Our DFT code, r²SCAN single point, 4 runs (22 atoms): from 18 s (24 k-points, light settings) to 52 s (16 k-points, spin-polarised) on 4 vCPUs (Intel Xeon), summing to 2.2 min.", "Our DFT code, r²SCAN single point, 2 runs (22 atoms): 10 s (81 k-points) and 14 s (128 k-points) on 16 vCPUs.", "Our DFT code, r²SCAN relaxation (22 atoms, 96 k-points, 6 steps): 26 s on 16 vCPUs (Intel Xeon).", "Our DFT code, r²SCAN single point with band energies, 4 runs (22 atoms, 48 k-points): from 14 s (bands at 9 k-points) to 28 s (bands at 39 k-points) on 16 vCPUs (Intel Xeon), summing to 86 s.", "Our DFT code, r²SCAN+SOC single point with band energies (22 atoms, 24 k-points, bands at 12 k-points): 59 s on 16 vCPUs (Intel Xeon).", "Together these used 62 vCPU-minutes."]}}